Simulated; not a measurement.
{"formula": "C14H10Cl4FeO2S7", "space_group": "P-1", "property": "magnetic ground state among collinear orders", "method": {"name": "r²SCAN+rVV10", "program": "dft", "known_error": "On insulators without a U in our tests, it told rightly whether a magnet has a net moment or is an antiferromagnet in 124 of 135, missed measured ordered moments by 0.4 μB on average, and gave an order to 9 of 22 that really have none. Its competing phases and elements may have used any of our builds. Put on one zero, their energies agreed within 0.13 meV per atom in nine of ten, but about one magnetic run in fifty ended in another state."}, "notes": ["The moments are spins alone, and a site's is that within a sphere whose radius is about 0.4 of its atom's shortest bond.", "A label such as Cl1 counts that element's sites, in the structure's order.", "Without a U, the gap in r²SCAN+rVV10 of a compound with moments on an open d shell can be several times too narrow."], "caution": "Some of these results are doubtful; see the notes after them.", "values": {"magnetic_order": "antiferromagnetic", "kind_of_order_is_decided_in_this_method": true, "net_moment_μB_per_formula_unit": 0.0, "site_moments_μB": {"Fe": [3.77, -3.77], "Cl1": [0.17, -0.17], "Cl2": [0.17, -0.17], "Cl3": [0.16, -0.16], "Cl4": [0.16, -0.16]}, "list_of_orders": [{"order": "the ground state's order (spins opposed in none of the Fe–Fe pairs at 5.23 Å, all at 7.35 Å, all at 9.05 Å and all at 12.43 Å)", "energy_meV_per_magnetic_atom": -1.8}, {"order": "spins opposed in none of the Fe–Fe pairs at 5.23 Å, all at 7.35 Å, none at 9.05 Å and all at 12.43 Å", "energy_meV_per_magnetic_atom": -1.8}, {"order": "spins opposed in none of the Fe–Fe pairs at 5.23 Å, all at 7.35 Å, all at 9.05 Å and none at 12.43 Å", "energy_meV_per_magnetic_atom": -1.8}, {"order": "spins opposed in none of the Fe–Fe pairs at 5.23 Å, all at 7.35 Å, none at 9.05 Å and none at 12.43 Å", "energy_meV_per_magnetic_atom": -1.8}, {"order": "spins opposed in all of the Fe–Fe pairs at 5.23 Å, all at 7.35 Å, all at 9.05 Å and none at 12.43 Å", "energy_meV_per_magnetic_atom": -1.7}, {"order": "parallel spins", "energy_meV_per_magnetic_atom": 0}]}, "structure": {"cell": {"a": 7.346, "b": 9.05, "c": 17.357, "alpha": 100.48, "beta": 94.68, "gamma": 108.46}, "sites": [["Fe", "2i", 0.1042, 0.0482, 0.1528], ["H", "2i", 0.0742, 0.6545, 0.7462], ["H", "2i", 0.0982, 0.4557, 0.0739], ["H", "2i", 0.1928, 0.6317, 0.9892], ["H", "2i", 0.2934, 0.3864, 0.0624], ["H", "2i", 0.2708, 0.6721, 0.819], ["H", "2i", 0.3527, 0.5312, 0.9587], ["H", "2i", 0.3928, 0.7987, 0.7063], ["H", "2i", 0.3749, 0.2461, 0.9664], ["H", "2i", 0.4624, 0.8596, 0.0399], ["H", "2i", 0.4689, 0.6321, 0.7105], ["C", "2i", 0.0847, 0.3754, 0.6732], ["C", "2i", 0.0956, 0.8317, 0.451], ["C", "2i", 0.136, 0.4477, 0.6116], ["C", "2i", 0.2026, 0.6212, 0.758], ["C", "2i", 0.2153, 0.9682, 0.5041], ["C", "2i", 0.2544, 0.4947, 0.0726], ["C", "2i", 0.3144, 0.5977, 0.0101], ["C", "2i", 0.3436, 0.6702, 0.7015], ["C", "2i", 0.3649, 0.6064, 0.1483], ["C", "2i", 0.4105, 0.1699, 0.6324], ["C", "2i", 0.4852, 0.7518, 0.0515], ["C", "2i", 0.4694, 0.2501, 0.5716], ["C", "2i", 0.4865, 0.7446, 0.1366], ["C", "2i", 0.4755, 0.2317, 0.7138], ["O", "2i", 0.1399, 0.4491, 0.7494], ["O", "2i", 0.2488, 0.5994, 0.62], ["S", "2i", 0.0409, 0.3339, 0.5173], ["S", "2i", 0.0714, 0.8197, 0.35], ["S", "2i", 0.237, 0.9779, 0.6046], ["S", "2i", 0.3529, 0.1374, 0.4759], ["S", "2i", 0.3555, 0.5827, 0.2444], ["S", "2i", 0.3747, 0.566, 0.4167], ["S", "2i", 0.3825, 0.1184, 0.7802], ["Cl", "2i", 0.0177, 0.7883, 0.1388], ["Cl", "2i", 0.1153, 0.8895, 0.9148], ["Cl", "2i", 0.1376, 0.1674, 0.2791], ["Cl", "2i", 0.3898, 0.138, 0.1159]], "relaxed_in": "r²SCAN+rVV10", "starting_structure": "a measured one from the Crystallography Open Database"}, "ground_state": {"method": "r²SCAN+rVV10", "program": "dft", "energy_above_hull_meV_per_atom": 228}, "notes_on_the_results": {"notes": ["By their coarse meshes of k-points, the list's energies can be several meV off.", "Spins are parallel out to 5.23 Å, and opposed in all of the Fe–Fe pairs at 7.35 Å and in all at 8.32 Å. The spins form alternating (1 1 −1) layers, 4.7 Å apart.", "This is the lowest state found from 17 collinear starts. The list's distances and energies, per Fe, are from rougher runs with fewer k-points, on the structure relaxed from parallel spins. With the full k-points, and relaxed only where that promised a gain, this state lies 1.8 meV per Fe below parallel spins. Relaxing this order promised next to no gain, so its structure is the one to which the parallel start relaxed. The list leaves out further states, from −1.7 up."]}}